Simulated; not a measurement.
{"material": "Ir(111) on SnO₂(101) (rutile structure)", "family": "metal films on oxides and halides", "design": {"metal": "Ir(111)", "substrate": "SnO2(101)"}, "interface": "Ir(111) on SnO₂(101) (rutile structure)", "metal_structure": "fcc", "model": "A clean film on a clean face, at 0 K. It is strained to a common cell with at least six of its atoms to a layer, and never to a smaller one or a multiple of that, even where the two lattices match, so it usually meets the face at many different sites. The work of adhesion is the work to part them, or twice the metal's surface energy if that is less. The contact angle follows from it by the Young–Dupré equation.", "method": "r²SCAN+rVV10 with PAW at 450 eV, in the DFT code. The learned potential PET-MAD searched for the face's reconstruction and the film's placing, and DFT relaxed the lowest that it found, with the ceramic's lower half held and the film's outer layers rigid. There is no dipole correction. Each material's crystal and surface energy, and an insulator's band edges, were calculated once beforehand, and aren't among this design's timed runs.", "check_against_measurements": {"summary": "The work of adhesion was compared with published wetting, mostly read at second hand (Harding 1970, Ogino 1973, Li 1992, Gladkikh 2015, and others). Nearly all is of liquid drops, whose works were divided by 0.78, the median ratio of the liquids' measured tensions to the calculated surface energies. On 46 pairs, changes were 0.73 J/m² off, against 0.84 for predicting none, but changes of substrate alone were no better than predicting none, and Fe, Co and Ni on silica came out about 1 J/m² too low. So the least change is supported only for a change of metal. A single contact angle, fitted to all pairs, does better, at 0.60. Pairs that reacted in the laboratory were left out, though some are allowed here, such as Ti on MgO. The angle was not scored, and the height and the barrier are unchecked. Three pairs that were found later, on Y₂O₃ and BaTiO₃, were missed by 0.4 to 0.6 J/m², and leave those figures nearly as they are. Only 16 of the listed crystals were compared, so the rest are unchecked, as are films of Sb, Bi and compounds.", "properties": {"work of adhesion": {"bar": "missed, with an error in a change of 0.73 J/m² where at most 0.45 was allowed, and 73% of signs right where 80% were needed", "least_change_taken_as_resolved": "0.8 J/m²"}}, "failed": {"a work of adhesion's change between two substrates": "an error in a change of 0.68 J/m², against a bar of 0.45 and 0.60 for predicting no change"}}, "warnings": ["A barrier below about 1 eV may be no barrier at all, since r²SCAN's Fermi level stops near its own conduction edge, which lies up to 0.8 eV below HSE06's."], "work_of_adhesion_J_per_m2": 2.09, "work_to_part_J_per_m2": 2.09, "work_to_part_before_sides_relax_J_per_m2": 2.96, "work_to_part_by_PET_MAD_J_per_m2": 1.49, "given_back_as_sides_relax_J_per_m2": {"film": 0.06, "ceramic": 0.81}, "contact_angle_degrees": 106, "metal_surface_energy_J_per_m2": 2.91, "ceramic_surface_energy_mean_of_both_faces_J_per_m2": 1.94, "first_layer_above_highest_ceramic_atom_angstrom": 1.96, "first_layer_to_nearest_ceramic_atom": {"Ir–O": {"least_angstrom": 2.02, "mean_angstrom": 2.59, "film_atoms": 13, "film_atoms_near_the_least": 6, "near_means_within_angstrom": 0.35}, "Ir–Sn": {"least_angstrom": 2.67, "mean_angstrom": 3.08, "film_atoms": 13, "film_atoms_near_the_least": 5, "near_means_within_angstrom": 0.35}}, "in_the_top_angstrom_of_a_cell_of_the_bare_face": "2 O and 2 Sn", "area_angstrom2": 81.5, "film_principal_strains": [0.0554, -0.0671], "angle_as_laid_between_film_shortest_in_plane_bond_and_face_shortest_repeat_degrees": 9.8, "k_mesh": [4, 3, 1], "electron_barrier_with_HSE06_edges_eV": 0.38, "ceramic_HSE06_gap_on_its_mesh_eV": 2.92, "barrier_range_over_the_middle_atoms_eV": 0.43, "barrier_definition": "The bulk's HSE06 conduction edge, lined up on the electrostatic potential at the slab's middle atoms, less the slab's r²SCAN+rVV10 Fermi level. The range is the span of those atoms' line-ups. That span is between single sites of a thin, relaxed slab, and isn't the mean's error. In 173 test designs the innermost atoms alone moved the mean by at most about 0.25 eV.", "bulk_HSE06_and_r2SCAN_edges_seconds_on_16_CPUs": 33, "structure_relaxed_by_PET_MAD": {"cell_angstrom": [[-5.723, 4.746, 0.0], [-5.723, -9.492, 0.0], [0.0, 0.0, 29.152]], "elements": ["O", "O", "O", "O", "O", "O", "Sn", "Sn", "Sn", "Sn", "Sn", "Sn", "O", "O", "O", "O", "O", "O", "O", "O", "O", "O", "O", "O", "Sn", "Sn", "Sn", "Sn", "Sn", "Sn", "O", "O", "O", "O", "O", "O", "O", "O", "O", "O", "O", "O", "Sn", "Sn", "Sn", "Sn", "Sn", "Sn", "O", "O", "O", "O", "O", "O", "O", "O", "O", "O", "O", "O", "Sn", "Sn", "Sn", "Sn", "Sn", "Sn", "O", "O", "O", "O", "O", "O", "Ir", "Ir", "Ir", "Ir", "Ir", "Ir", "Ir", "Ir", "Ir", "Ir", "Ir", "Ir", "Ir", "Ir", "Ir", "Ir", "Ir", "Ir", "Ir", "Ir", "Ir", "Ir", "Ir", "Ir", "Ir", "Ir", "Ir", "Ir", "Ir", "Ir", "Ir", "Ir", "Ir", "Ir", "Ir", "Ir", "Ir", "Ir", "Ir", "Ir", "Ir", "Ir", "Ir", "Ir", "Ir", "Ir", "Ir", "Ir", "Ir", "Ir", "Ir", "Ir"], "positions_angstrom": [[-4.739, -6.24, 5.5], [-4.739, 3.252, 5.5], [-4.739, -1.494, 5.5], [-7.601, -0.881, 5.5], [-7.601, -5.627, 5.5], [-1.878, -0.881, 5.5], [-6.362, -2.191, 6.372], [-6.362, -6.936, 6.372], [-6.362, 2.555, 6.372], [-9.223, -4.93, 6.372], [-3.501, -0.184, 6.372], [-3.501, -4.93, 6.372], [-8.072, -3.282, 7.063], [-2.35, 1.464, 7.063], [-2.35, -3.282, 7.063], [-5.211, -8.584, 7.063], [-5.211, 0.908, 7.063], [-5.211, -3.838, 7.063], [-6.555, -1.454, 8.25], [-6.555, -6.2, 8.25], [-6.555, 3.292, 8.25], [-3.694, -5.666, 8.251], [-9.416, -5.666, 8.251], [-3.694, -0.92, 8.251], [-8.227, -2.419, 8.975], [-8.227, -7.165, 8.975], [-2.504, -2.419, 8.975], [-11.088, -4.701, 8.975], [-5.366, 0.045, 8.975], [-5.366, -4.701, 8.975], [-7.017, -3.824, 9.797], [-1.295, 0.922, 9.797], [-7.017, 0.922, 9.797], [-9.879, -3.295, 9.797], [-4.156, 1.451, 9.797], [-4.156, -3.295, 9.797], [-5.439, -5.641, 10.842], [-5.469, 3.888, 10.87], [-5.466, -0.868, 10.858], [-8.315, -1.497, 10.846], [-8.319, -6.266, 10.868], [-2.613, -1.477, 10.85], [-4.266, -7.135, 11.624], [-4.33, 2.368, 11.644], [-4.294, -2.37, 11.65], [-7.104, -4.776, 11.621], [-1.458, 0.032, 11.649], [-7.158, 0.008, 11.65], [-5.977, -3.265, 12.479], [-5.91, -8.035, 12.492], [-6.05, 1.557, 12.455], [-8.802, -3.918, 12.38], [-3.154, 0.91, 12.504], [-3.13, -3.875, 12.477], [-4.28, -6.3, 13.503], [-4.363, 3.132, 13.59], [-4.429, -1.457, 13.496], [-7.246, -0.884, 13.514], [-7.177, -5.705, 13.508], [-1.613, -0.808, 13.502], [-6.08, -2.352, 14.345], [-5.92, -7.132, 14.367], [-6.255, 2.497, 14.323], [-8.881, -4.845, 14.171], [-3.353, 0.043, 14.363], [-3.208, -4.773, 14.351], [-7.839, -3.292, 15.021], [-1.848, 1.43, 15.093], [-2.473, -2.934, 15.034], [-10.529, -4.146, 15.05], [-5.423, 0.805, 15.044], [-5.077, -4.099, 15.023], [-3.51, -0.284, 17.041], [-6.455, 3.362, 17.032], [-3.847, 2.344, 17.139], [-5.764, -1.712, 16.998], [-2.867, -2.824, 17.026], [-5.964, 0.802, 17.029], [-5.162, -4.231, 17.042], [-8.341, -0.643, 16.988], [-7.38, -5.731, 17.11], [-4.904, -6.778, 17.025], [-7.889, -3.204, 17.037], [-7.091, -8.299, 17.065], [-10.154, -4.575, 17.023], [-4.492, 0.913, 19.295], [-1.897, -0.19, 19.255], [-4.942, 3.496, 19.258], [-6.702, -0.534, 19.25], [-4.078, -1.664, 19.231], [-7.108, 2.008, 19.232], [-6.316, -3.093, 19.218], [-3.578, -4.189, 19.212], [-8.516, -4.549, 19.215], [-5.754, -5.626, 19.269], [-8.9, -2.015, 19.25], [-7.988, -7.1, 19.302], [-5.448, -8.194, 19.244], [-5.557, 2.091, 21.438], [-2.916, 0.996, 21.438], [-0.275, -0.099, 21.438], [-7.758, 0.631, 21.438], [-5.117, -0.464, 21.438], [-2.476, -1.559, 21.438], [-7.318, -1.924, 21.438], [-4.676, -3.02, 21.438], [-9.519, -3.385, 21.438], [-6.878, -4.48, 21.438], [-4.236, -5.575, 21.438], [-9.078, -5.94, 21.438], [-6.437, -7.036, 21.438], [-3.503, -0.343, 23.652], [-6.584, 3.308, 23.652], [-3.943, 2.213, 23.652], [-5.704, -1.803, 23.652], [-3.062, -2.898, 23.652], [-6.144, 0.753, 23.652], [-5.263, -4.358, 23.652], [-8.345, -0.708, 23.652], [-7.464, -5.819, 23.652], [-4.823, -6.914, 23.652], [-7.905, -3.263, 23.652], [-7.024, -8.374, 23.652], [-10.106, -4.723, 23.652]]}, "structure_relaxed_by_DFT": {"cell_angstrom": [[-5.723, 4.746, 0.0], [-5.723, -9.492, 0.0], [0.0, 0.0, 29.152]], "elements": ["O", "O", "O", "O", "O", "O", "Sn", "Sn", "Sn", "Sn", "Sn", "Sn", "O", "O", "O", "O", "O", "O", "O", "O", "O", "O", "O", "O", "Sn", "Sn", "Sn", "Sn", "Sn", "Sn", "O", "O", "O", "O", "O", "O", "O", "O", "O", "O", "O", "O", "Sn", "Sn", "Sn", "Sn", "Sn", "Sn", "O", "O", "O", "O", "O", "O", "O", "O", "O", "O", "O", "O", "Sn", "Sn", "Sn", "Sn", "Sn", "Sn", "O", "O", "O", "O", "O", "O", "Ir", "Ir", "Ir", "Ir", "Ir", "Ir", "Ir", "Ir", "Ir", "Ir", "Ir", "Ir", "Ir", "Ir", "Ir", "Ir", "Ir", "Ir", "Ir", "Ir", "Ir", "Ir", "Ir", "Ir", "Ir", "Ir", "Ir", "Ir", "Ir", "Ir", "Ir", "Ir", "Ir", "Ir", "Ir", "Ir", "Ir", "Ir", "Ir", "Ir", "Ir", "Ir", "Ir", "Ir", "Ir", "Ir", "Ir", "Ir", "Ir", "Ir", "Ir", "Ir"], "positions_angstrom": [[-4.739, -6.24, 5.5], [-4.739, 3.252, 5.5], [-4.739, -1.494, 5.5], [-7.601, -0.881, 5.5], [-7.601, -5.627, 5.5], [-1.878, -0.881, 5.5], [-6.362, -2.191, 6.372], [-6.362, -6.936, 6.372], [-6.362, 2.555, 6.372], [-9.223, -4.93, 6.372], [-3.501, -0.184, 6.372], [-3.501, -4.93, 6.372], [-8.072, -3.282, 7.063], [-2.35, 1.464, 7.063], [-2.35, -3.282, 7.063], [-5.211, -8.584, 7.063], [-5.211, 0.908, 7.063], [-5.211, -3.838, 7.063], [-6.555, -1.454, 8.25], [-6.555, -6.2, 8.25], [-6.555, 3.292, 8.25], [-3.694, -5.666, 8.251], [-9.416, -5.666, 8.251], [-3.694, -0.92, 8.251], [-8.227, -2.419, 8.975], [-8.227, -7.165, 8.975], [-2.504, -2.419, 8.975], [-11.088, -4.701, 8.975], [-5.366, 0.045, 8.975], [-5.366, -4.701, 8.975], [-7.017, -3.824, 9.797], [-1.295, 0.922, 9.797], [-7.017, 0.922, 9.797], [-9.879, -3.295, 9.797], [-4.156, 1.451, 9.797], [-4.156, -3.295, 9.797], [-5.436, -5.652, 10.829], [-5.472, 3.883, 10.852], [-5.462, -0.874, 10.842], [-8.308, -1.494, 10.836], [-8.32, -6.253, 10.849], [-2.613, -1.468, 10.835], [-4.249, -7.14, 11.631], [-4.324, 2.383, 11.647], [-4.286, -2.369, 11.648], [-7.097, -4.775, 11.626], [-1.455, 0.035, 11.646], [-7.147, 0.009, 11.652], [-5.971, -3.257, 12.45], [-5.91, -8.032, 12.461], [-6.049, 1.566, 12.432], [-8.797, -3.926, 12.392], [-3.153, 0.921, 12.485], [-3.13, -3.883, 12.445], [-4.282, -6.295, 13.497], [-4.372, 3.166, 13.573], [-4.426, -1.442, 13.475], [-7.238, -0.88, 13.505], [-7.167, -5.718, 13.485], [-1.61, -0.802, 13.486], [-6.067, -2.339, 14.34], [-5.926, -7.138, 14.34], [-6.254, 2.508, 14.317], [-8.851, -4.862, 14.206], [-3.349, 0.043, 14.359], [-3.202, -4.775, 14.344], [-7.818, -3.275, 14.976], [-1.864, 1.445, 15.04], [-2.457, -2.936, 14.954], [-10.516, -4.088, 14.996], [-5.359, 0.842, 14.993], [-5.078, -4.09, 14.954], [-3.479, -0.302, 17.006], [-6.46, 3.381, 17.012], [-3.829, 2.32, 17.072], [-5.706, -1.705, 16.987], [-2.852, -2.837, 16.963], [-5.967, 0.801, 16.981], [-5.169, -4.242, 16.974], [-8.334, -0.649, 16.962], [-7.383, -5.735, 17.014], [-4.861, -6.784, 17.007], [-7.846, -3.199, 16.998], [-7.065, -8.305, 17.024], [-10.135, -4.59, 16.958], [-4.485, 0.892, 19.22], [-1.889, -0.205, 19.196], [-4.923, 3.468, 19.193], [-6.733, -0.543, 19.178], [-4.052, -1.687, 19.17], [-7.102, 1.994, 19.174], [-6.277, -3.1, 19.162], [-3.591, -4.21, 19.159], [-8.485, -4.571, 19.155], [-5.799, -5.642, 19.196], [-8.898, -2.036, 19.182], [-8.001, -7.122, 19.232], [-5.423, -8.209, 19.184], [-5.555, 2.074, 21.385], [-2.914, 0.978, 21.385], [-0.273, -0.117, 21.385], [-7.756, 0.613, 21.385], [-5.115, -0.482, 21.385], [-2.474, -1.577, 21.385], [-7.316, -1.942, 21.385], [-4.675, -3.037, 21.385], [-9.517, -3.402, 21.385], [-6.876, -4.498, 21.385], [-4.235, -5.593, 21.385], [-9.077, -5.958, 21.385], [-6.436, -7.053, 21.385], [-3.501, -0.36, 23.599], [-6.582, 3.291, 23.599], [-3.941, 2.195, 23.599], [-5.702, -1.82, 23.599], [-3.061, -2.916, 23.599], [-6.142, 0.735, 23.599], [-5.262, -4.376, 23.599], [-8.343, -0.725, 23.599], [-7.463, -5.836, 23.599], [-4.822, -6.932, 23.599], [-7.903, -3.281, 23.599], [-7.023, -8.392, 23.599], [-10.104, -4.741, 23.599]]}, "run_times": ["search of a film's placings with PET-MAD (124 atoms): 103 s on 16 vCPUs (AMD EPYC).", "r²SCAN+rVV10 relaxation of a slab, 5 runs (52 to 124 atoms): 28 to 555 s each on 16 vCPUs (AMD EPYC).", "r²SCAN+rVV10 levels of a slab (124 atoms): 140 s on 16 vCPUs (AMD EPYC)."]}